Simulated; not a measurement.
{"formula": "TlBiZnCl6", "space_group": "P-31c", "property": "orbital make-up of the electronic states", "method": {"name": "r²SCAN+rVV10, with Löwdin's projections of the states", "program": "our DFT code", "known_error": "In our tests on 61 crystals, our DFT code and VASP agreed within 0.05 eV on a centre and 1 point on a share nine times in ten, but another choice of orbitals often changes a share by 10 to 60% of itself, and typically moves a centre by 0.1 eV, or by 0.3 for an early metal's d and 0.7 for a metal's p."}, "notes": ["Our DFT code projects the states on free atoms' orbitals, made orthogonal by Löwdin's method, and our own script averages over energy, so counts and shares are approximate.", "A shell's centre is the mean energy of the middle 80% of its filled states, over all its element's atoms, and its marks are the means around their 10% and 90% points. Its count includes its share of the bonds, so a formally empty shell has one too.", "In our tests against measurement (in arXiv:1505.05245 and arXiv:2007.11150), r²SCAN put the d states of Zn and Cd 1.6 to 3.2 eV too high.", "Energies are from the valence-band top, and states are counted down to −17 eV. A shell may have gaps between its marks, so its centre is a mean and needn't be a level. Weight in a distant band can pull a mark far out, and the centre too.", "The shares of the highest filled and the lowest empty state are means over any states that are degenerate with them. Those within 0.3 eV can differ, since a flatter band nearby can outweigh that state.", "The rest of the states lies in shells that aren't named, such as most elements' outer s, or in no orbital, as between the atoms. Most metals' empty p shells aren't projected on, so their neighbours' counts and shares take in part of that weight.", "These states are calculated without spin–orbit coupling, which would split Bi 6p and Tl 6p.", "The remaining notes are on the crystal's structure and ground state.", "Without spin–orbit coupling, the gap in r²SCAN+rVV10 of a compound of Pb, Bi or Po can be far wider than the real one, as it is in PbTe and Bi₂Te₃.", "With spin–orbit coupling a gap in r²SCAN+rVV10 is usually too narrow, so it needn't be nearer the real one than the gap without."], "structure": {"cell": {"a": 6.76, "c": 13.413}, "sites": [["Tl", "2b", 0, 0, 0], ["Bi", "2c", "1/3", "2/3", 0.25], ["Zn", "2d", "2/3", "1/3", 0.25], ["Cl", "12i", 0.0282, 0.3863, 0.6405]], "relaxed_in": "r²SCAN+rVV10", "starting_structure": "a calculated one from the Alexandria database"}, "values": {"filled_shells": {"Tl 6s": {"electrons_per_atom": 2.0, "centre_eV": -2.76, "lower_mark_eV": -4.7, "upper_mark_eV": -0.2}, "Tl 6p": {"electrons_per_atom": 0.7, "centre_eV": null, "lower_mark_eV": null, "upper_mark_eV": -1.4}, "Bi 6s": {"electrons_per_atom": 2.0, "centre_eV": -9.08, "lower_mark_eV": -13.0, "upper_mark_eV": -1.5}, "Bi 6p": {"electrons_per_atom": 1.8, "centre_eV": null, "lower_mark_eV": null, "upper_mark_eV": -2.5}, "Zn 3d": {"electrons_per_atom": 10.0, "centre_eV": -5.51, "lower_mark_eV": -5.7, "upper_mark_eV": -4.6}, "Cl 3p": {"electrons_per_atom": 5.5, "centre_eV": -2.08, "lower_mark_eV": -4.1, "upper_mark_eV": -0.9}}, "shares_within_0.3_eV_of_the_valence_band_top_percent": {"Cl 3p": 67, "Tl 6s": 25, "Bi 6s": 4, "Zn 3d": 1, "the rest": 1}, "shares_within_0.3_eV_of_the_conduction_band_bottom_percent": {"Bi 6p": 58, "Cl 3p": 19, "Tl 6p": 13, "the rest": 11}, "shares_of_the_highest_filled_state_percent": {"Cl 3p": 70, "Tl 6s": 17, "Bi 6s": 10, "the rest": 1}, "shares_of_the_lowest_empty_state_percent": {"Bi 6p": 58, "Cl 3p": 16, "Tl 6p": 15, "the rest": 11}}, "ground_state": {"method": "r²SCAN+rVV10", "program": "our DFT code", "energy_above_hull_meV_per_atom": 46, "magnetic_order": "none"}, "notes_on_the_results": {"notes": ["Part of Tl 6p lies far down, among the s bands, which pull its lower mark down to −14.7 eV, and can pull its centre too, which comes out at −5.30 eV, so neither is given as a value.", "Part of Bi 6p lies far down, among the s bands, which pull its lower mark down to −14.5 eV, and can pull its centre too, which comes out at −4.89 eV, so neither is given as a value."]}, "run_times": {"this_property": ["Our DFT code, r²SCAN+rVV10 single point with density of states (18 atoms, 75 k-points, 500-point k-mesh for the density of states): 39 s on 16 vCPUs (Intel Xeon)."]}}